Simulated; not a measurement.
{"formula": "Y2Rh5Ga4", "space_group": "Fmmm", "property": "electric field gradients and quadrupole couplings", "method": {"name": "r²SCAN", "program": "dft", "known_error": "In our tests on 74 crystals, 83 quadrupole couplings of various elements lay typically 10% from the measured ones, and within 25% four times in five, though small ones can be far off."}, "notes": ["The gradients are for atoms at rest. Vzz is the tensor's principal value of largest size. A coupling is the size of eQVzz/h, for the isotope's tabulated quadrupole moment Q (Stone, IAEA, INDC(NDS)-0833, 2021). A site's number counts its element's sites in the structure's order."], "caution": "Some of these results are doubtful; see the notes after them.", "structure": {"cell": {"a": 5.675, "b": 9.439, "c": 14.588}, "sites": [["Y", "8i", 0, 0, 0.3772], ["Rh", "4a", 0, 0, 0], ["Rh", "8e", 0.25, 0.25, 0], ["Rh", "8f", 0.25, 0.25, 0.25], ["Ga", "16m", 0, 0.1567, 0.1308]], "relaxed_in": "r²SCAN", "starting_structure": "a calculated one from the Alexandria database"}, "values": {"sites": {"Y": {"Vzz_1e21_V_per_m2": 5.08, "asymmetry": 0.86}, "Rh1": {"Vzz_1e21_V_per_m2": -5.1, "asymmetry": 0.09}, "Rh2": {"Vzz_1e21_V_per_m2": -9.42, "asymmetry": 0.41}, "Rh3": {"Vzz_1e21_V_per_m2": -11.7, "asymmetry": 0.22}, "Ga": {"Vzz_1e21_V_per_m2": -10.1, "asymmetry": 0.67, "Vzz_axis": "towards a neighbouring Rh", "isotope": "69Ga", "quadrupole_coupling_size_MHz": 41.9, "highest_NQR_line_MHz": 22.5}}}, "ground_state": {"method": "r²SCAN", "program": "dft", "energy_above_hull_meV_per_atom": 78, "magnetic_order": "none"}, "notes_on_the_results": {"notes": ["By Löwdin's projections, Ga's p orbital along the axis of Vzz holds 0.83 electrons, and the two across it 0.72 each on average. These counts move charge from anions to cations, so they compare only between sites with like neighbours, and to about 0.03 electron. In our tests an imbalance of under 0.2 electron followed the gradient poorly.", "At Y, Rh1, Rh2 and Rh3, a coarser mesh of k-points may change the gradient by up to a quarter, or by 0.04 × 10²¹ V/m² where it is small.", "Where the asymmetry is near 1, Vzz's sign and axis say little."]}, "run_times": {"this_property": ["r²SCAN single point with electric field gradients (11 atoms, 980 k-points): 18 s on 16 vCPUs (AMD EPYC).", "r²SCAN single point with electric field gradients (11 atoms, 504 k-points): 55 s on 4 vCPUs (Intel Xeon).", "r²SCAN single point (11 atoms, 504 k-points): 67 s on 4 vCPUs (Intel Xeon).", "Together these used 13 vCPU-minutes."]}}